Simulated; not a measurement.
{"formula": "Sr2Pt3Cu", "space_group": "R-3m", "property": "electric field gradients and quadrupole couplings", "method": {"name": "r²SCAN", "program": "dft", "known_error": "These runs use's own PAW data, which differ from the ground state's."}, "notes": ["The gradients are for atoms at rest. Vzz is the tensor's principal value of largest size. A coupling is the size of eQVzz/h, for the isotope's tabulated quadrupole moment Q (Stone, IAEA, INDC(NDS)-0833, 2021).", "Spin–orbit coupling is left out, which can move the gradients at and beside Pt. In our tests it moved some heavy elements' by next to nothing, and Bi's in Bi₂Se₃ by over half.", "We haven't compared a gradient at Pt with measurement, so the known error doesn't cover it."], "caution": "Some of these results are doubtful; see the notes after them.", "structure": {"cell": {"a": 5.595, "c": 12.919}, "sites": [["Sr", "6c", 0, 0, 0.3749], ["Pt", "9d", 0.5, 0, 0.5], ["Cu", "3a", 0, 0, 0]], "relaxed_in": "r²SCAN", "starting_structure": "a guess, made by putting other elements into another crystal's structure, and relaxing or resizing it with learned potentials"}, "values": {"sites": {"Sr": {"Vzz_1e21_V_per_m2": -0.57, "asymmetry": 0.0, "isotope": "87Sr", "quadrupole_coupling_size_MHz": 4.17, "highest_NQR_line_MHz": 0.696}, "Pt": {"Vzz_1e21_V_per_m2": -29.4, "asymmetry": 0.45, "Vzz_axis": "at 40° to its shortest bond (to Cu)"}, "Cu": {"Vzz_1e21_V_per_m2": -5.26, "asymmetry": 0.0, "isotope": "63Cu", "quadrupole_coupling_size_MHz": 28.0, "highest_NQR_line_MHz": 14.0}}}, "ground_state": {"method": "r²SCAN", "program": "dft", "energy_above_hull_meV_per_atom": 9, "magnetic_order": "none"}, "notes_on_the_results": {"notes": ["By Löwdin's projections in the DFT code, Pt's d orbitals hold 9.10 electrons, and dxy + dx²−y² − (dxz + dyz)/2 − dz² is +0.12, with z along the axis of Vzz. These counts move charge from anions to cations, so they compare only between sites with like neighbours, and to about 0.03 electron. A positive imbalance makes Vzz more positive, but uneven p orbitals, which aren't counted, often outweigh it.", "The gradient at Pt is what is left of large parts that cancel.", "At Sr and Cu, a coarser mesh of k-points may change the gradient by up to a quarter, or by 0.04 × 10²¹ V/m² where it is small."]}, "run_times": {"this_property": ["r²SCAN single point with electric field gradients (6 atoms, 15×15×15 k-mesh): 62 s on 4 vCPUs (Intel Xeon).", "r²SCAN single point with electric field gradients on a coarser k-mesh as a check (6 atoms, 12×12×12 k-mesh): 42 s on 4 vCPUs (Intel Xeon).", "r²SCAN single point (6 atoms, 9×9×9 k-mesh): 24 s on 4 vCPUs (AMD EPYC).", "Together these used 8.5 vCPU-minutes."]}}